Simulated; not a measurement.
{"formula": "Na2RuBr6", "space_group": "P2_1/c", "property": "altermagnetism and spin splitting", "method": {"name": "r²SCAN+rVV10", "program": "dft", "known_error": "Its classing of a given order agreed with a second analysis for all 137 antiferromagnets in our tests, so it is as sure as the calculated order and structure."}, "notes": ["These values belong to the calculated collinear order, which may well not be the real one, and another order would have others.", "The remaining notes are on the crystal's structure and ground state.", "Without a U, the gap in r²SCAN+rVV10 of a compound with moments on an open d shell can be several times too narrow.", "r²SCAN+rVV10 can choose the wrong magnetic order, or give one to a crystal that really has none."], "caution": "The crystal's structure or ground state is in some doubt; see the notes after the results.", "values": {"is_altermagnet": false, "largest_spin_moment_within_a_sphere_μB": 1.38, "best_other_order_less_best_altermagnet_meV_per_magnetic_atom": -2.0}, "structure": {"cell": {"a": 6.798, "b": 7.11, "c": 11.766, "beta": 122.88}, "sites": [["Na", "4e", 0.3034, 0.0995, 0.7672], ["Ru", "2a", 0, 0, 0], ["Br", "4e", 0.1187, 0.0195, 0.2411], ["Br", "4e", 0.2235, 0.7035, 0.0506], ["Br", "4e", 0.3551, 0.1888, 0.0571]], "relaxed_in": "r²SCAN+rVV10", "starting_structure": "a calculated one from the Alexandria database"}, "ground_state": {"method": "r²SCAN+rVV10", "program": "dft", "energy_above_hull_meV_per_atom": 0, "magnetic_order": "antiferromagnetic"}, "notes_on_the_results": {"notes": ["In the calculated order, spins are parallel out to 6.80 Å, and opposed in half of the Ru–Ru pairs at 6.87 Å and in half at 7.07 Å. The real crystal's pattern can be another.", "It isn't an altermagnet, since a translation takes one spin's atoms to the other's, which makes the two spins' bands the same at every k-point. Of the orders that were searched, the best altermagnet lies 2 meV per Ru higher.", "The remaining notes are on the crystal's structure and ground state.", "The ground state leaves out spin–orbit coupling, which is strong on Ru, and can change or remove the moments, and with them the order and any gap."]}}